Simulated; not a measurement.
{"formula": "Ca2B2O5", "space_group": "P2_1/c", "property": "orbital make-up of the electronic states", "method": {"name": "r²SCAN, with Löwdin's projections of the states", "program": "our DFT code", "known_error": "In our tests on 61 crystals, our DFT code and VASP agreed within 0.05 eV on a centre and 1 point on a share nine times in ten, but another choice of orbitals often changes a share by 10 to 60% of itself, and typically moves a centre by 0.1 eV, or by 0.3 for an early metal's d and 0.7 for a metal's p."}, "notes": ["Our DFT code projects the states on free atoms' orbitals, made orthogonal by Löwdin's method, and our own script averages over energy, so counts and shares are approximate.", "A shell's centre is the mean energy of the middle 80% of its filled states, over all its element's atoms, and its marks are the means around their 10% and 90% points. Its count includes its share of the bonds, so a formally empty shell has one too.", "What a shell has below the lowest energy that is counted, as in the 2s bands of N, O and F, is left out, so its count can be short.", "Energies are from the valence-band top, and states are counted down to −12 eV. A shell may have gaps between its marks, so its centre is a mean and needn't be a level. Weight in a distant band can pull a mark far out, and the centre too.", "The shares of the highest filled and the lowest empty state are means over any states that are degenerate with them. Those within 0.3 eV can differ, since a flatter band nearby can outweigh that state.", "The empty d shell of Ca is projected on for the shares, and not for the counts.", "The d shell of Ca is wide enough to take in part of the neighbours' states, so its weight in the filled states can be too high.", "The remaining notes are on the crystal's structure and ground state.", "The gap in r²SCAN is typically 20 to 30% too narrow, by our tests."], "caution": "Some of these results are doubtful; see the notes after them.", "structure": {"cell": {"a": 7.188, "b": 5.171, "c": 11.499, "beta": 93.23}, "sites": [["Ca", "4e", 0.119, 0.0621, 0.3673], ["Ca", "4e", 0.3756, 0.6, 0.1656], ["B", "4e", 0.1626, 0.0608, 0.0886], ["B", "4e", 0.3449, 0.5762, 0.4042], ["O", "4e", 0.0914, 0.5824, 0.6747], ["O", "4e", 0.1439, 0.1805, 0.5712], ["O", "4e", 0.2702, 0.5954, 0.5147], ["O", "4e", 0.3546, 0.1473, 0.8441], ["O", "4e", 0.3932, 0.695, 0.857]], "relaxed_in": "r²SCAN", "starting_structure": "a measured one from the Crystallography Open Database"}, "values": {"filled_shells": {"B 2p": {"electrons_per_atom": 1.1, "centre_eV": -4.27, "lower_mark_eV": -7.1, "upper_mark_eV": -2.6}, "O 2p": {"electrons_per_atom": 5.1, "centre_eV": -2.47, "lower_mark_eV": -5.6, "upper_mark_eV": -0.6}}, "shares_within_0.3_eV_of_the_valence_band_top_percent": {"O 2p": 95, "Ca 3d": 3, "the rest": 2}, "shares_within_0.3_eV_of_the_conduction_band_bottom_percent": {"Ca 3d": 7, "O 2p": 2, "B 2p": 2, "the rest": 89}, "shares_of_the_highest_filled_state_percent": {"O 2p": 96, "Ca 3d": 3, "the rest": 1}, "shares_of_the_lowest_empty_state_percent": {"Ca 3d": 6, "B 2p": 1, "O 2p": 1, "the rest": 92}}, "ground_state": {"method": "r²SCAN", "program": "our DFT code", "energy_above_hull_meV_per_atom": 5, "magnetic_order": "none"}, "notes_on_the_results": {"notes": ["The rest of the states lies in shells that aren't named, such as most elements' outer s, or in no orbital, as between the atoms. At the conduction-band bottom it is so large that the named shells are a poor description. Most metals' empty p shells aren't projected on, so their neighbours' counts and shares take in part of that weight.", "The remaining notes are on the crystal's structure and ground state.", "The crystal lies 5 meV per atom above another structure of this formula, a measured one (COD 9017592) in space group P2_1/c too but with its atoms arranged differently."]}, "run_times": {"this_property": ["Our DFT code, r²SCAN single point with density of states, 2 runs (36 atoms, 60 k-points, 440-point k-mesh for the density of states): 68 to 69 s each on 16 vCPUs (AMD EPYC).", "Of these, the runs added for the analysis of the shells (methods run: r²SCAN) used 18 vCPU-minutes.", "Of these, the runs added for the analysis of the band edges (methods run: r²SCAN) used 18 vCPU-minutes.", "A calculation may also rest on runs that weren't added for it."]}}